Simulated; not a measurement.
{"formula": "MgNiF4", "space_group": "Cmmm", "property": "altermagnetism and spin splitting", "method": {"name": "r²SCAN+U (U = 2.4 eV on Ni)", "program": "dft", "known_error": "Its classing of a given order agreed with a second analysis for all 137 antiferromagnets in our tests, so it is as sure as the calculated order and structure."}, "notes": ["These values belong to the calculated collinear order, which may well not be the real one, and another order would have others.", "The remaining notes are on the crystal's structure and ground state.", "In our tests on five chlorides and bromides, the gap in r²SCAN with a U was up to 1.5 eV too narrow. We have tested no fluoride, whose gap may be several eV too narrow.", "r²SCAN+U can choose the wrong magnetic order, or give one to a crystal that really has none."], "values": {"is_altermagnet": false, "largest_spin_moment_within_a_sphere_μB": 1.76}, "structure": {"cell": {"a": 6.551, "b": 6.583, "c": 3.063}, "sites": [["Mg", "2a", 0, 0, 0], ["Ni", "2c", 0.5, 0, 0.5], ["F", "4h", 0.1947, 0, 0.5], ["F", "4i", 0, 0.301, 0]], "relaxed_in": "r²SCAN+U (U = 2.4 eV on Ni)", "starting_structure": "a calculated one from the Open Quantum Materials Database"}, "ground_state": {"method": "r²SCAN+U", "program": "dft", "energy_above_hull_meV_per_atom": 2, "magnetic_order": "antiferromagnetic"}, "notes_on_the_results": {"notes": ["In the calculated order, spins are parallel out to 3.06 Å, and opposed in half of the Ni–Ni pairs at 4.64 Å and in half at 5.56 Å. The real crystal's pattern can be another.", "It isn't an altermagnet, since a translation takes one spin's atoms to the other's, which makes the two spins' bands the same at every k-point. None of the orders that were searched is one."]}}